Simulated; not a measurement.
{"material": "amorphous Sb₂₃Se₅₁S₂₆", "nominal_atomic_percent": {"S": 26.0, "Sb": 23.0, "Se": 51.0}, "how_its_cells_were_made": "A learned potential (a NEP) cooled 6 melts of about 100 atoms (starting temperature 1200 K) at 0.7 K/ps, under 0.3 GPa, and another, PET-MAD, annealed them. VASP, in r²SCAN+rVV10 without spin, then relaxed each glass's atoms and volume at 0 K. The melts were cooled under a load, which was chosen to bring six trial glasses near their measured densities. So fast a quench leaves more disorder than a real glass has, and the composition may really crystallise or unmix.", "cell": "Number 5 of 6. One cell's values scatter about the glass's.", "atoms_in_the_cell": {"S": 25, "Sb": 22, "Se": 49}, "structure": {"method": "A learned potential's quench, last relaxed in r²SCAN+rVV10 by our DFT code.", "cubic_cell_side_angstrom": 14.065, "positions_angstrom": {"S": [[6.27, 8.23, 10.46], [6.6, 4.05, 3.69], [10.82, 2.01, 12.67], [10.2, 7.69, 0.45], [6.05, 4.86, 12.12], [0.49, 12.64, 2.23], [9.0, 1.88, 5.27], [4.95, 0.93, 8.91], [5.94, 4.38, 8.74], [12.92, 8.8, 8.09], [2.45, 11.11, 13.55], [1.07, 5.91, 6.93], [0.22, 10.66, 3.22], [6.71, 8.59, 3.27], [8.14, 0.13, 10.93], [14.02, 11.98, 6.29], [3.82, 0.12, 0.09], [3.26, 13.24, 5.92], [8.38, 3.38, 6.52], [2.78, 12.45, 10.17], [9.51, 6.37, 4.52], [6.97, 7.65, 13.97], [11.59, 5.63, 11.95], [8.11, 10.9, 0.58], [5.8, 0.52, 3.35]], "Sb": [[9.14, 8.58, 3.53], [4.58, 10.13, 10.55], [5.16, 2.69, 2.25], [4.29, 3.95, 10.62], [0.13, 13.35, 12.74], [9.29, 6.34, 12.55], [0.51, 8.24, 6.3], [8.28, 1.82, 8.72], [5.89, 7.51, 5.33], [5.62, 2.78, 5.58], [13.26, 4.86, 5.74], [10.76, 13.63, 10.74], [7.35, 11.68, 4.81], [5.07, 12.67, 7.88], [7.68, 9.22, 8.63], [0.75, 5.96, 10.25], [4.71, 6.86, 12.52], [3.45, 13.9, 3.63], [10.32, 7.14, 6.74], [0.29, 10.66, 8.87], [8.34, 1.94, 12.58], [11.35, 3.51, 10.7]], "Se": [[13.51, 13.94, 10.39], [11.43, 4.93, 7.56], [3.32, 6.3, 9.92], [14.01, 3.32, 2.3], [6.69, 12.62, 0.36], [12.71, 13.67, 2.16], [4.17, 11.36, 2.78], [0.63, 1.8, 13.04], [0.86, 5.52, 2.41], [7.44, 9.55, 12.94], [1.56, 2.03, 1.16], [3.25, 0.46, 10.34], [10.55, 4.6, 1.43], [10.61, 2.35, 2.05], [8.13, 0.35, 0.77], [1.43, 9.03, 10.9], [12.39, 7.82, 0.5], [12.28, 10.12, 12.09], [4.6, 4.73, 7.01], [13.03, 6.83, 2.63], [2.3, 9.36, 7.79], [8.49, 4.57, 0.29], [0.81, 3.3, 9.99], [10.96, 2.46, 4.35], [9.15, 9.99, 5.8], [1.14, 9.38, 13.22], [3.4, 10.39, 4.78], [10.55, 11.55, 9.13], [3.02, 4.9, 13.36], [6.54, 11.7, 9.99], [13.9, 2.41, 6.42], [5.67, 9.63, 6.94], [0.83, 5.59, 12.89], [9.44, 12.93, 3.7], [10.12, 10.16, 10.99], [3.3, 2.9, 4.08], [8.8, 3.93, 10.25], [4.54, 10.38, 13.21], [11.78, 10.85, 0.18], [8.18, 6.67, 8.06], [3.46, 8.03, 4.38], [12.23, 10.34, 3.52], [4.83, 0.67, 12.38], [10.81, 1.15, 8.63], [7.34, 13.36, 6.8], [11.65, 13.24, 13.98], [1.62, 2.7, 7.86], [10.77, 13.29, 5.57], [12.06, 11.24, 5.97]]}}, "density": {"method": "The volume that VASP's r²SCAN+rVV10 gave after the learned potential's quench.", "known_error": "It was about 4% under the measured density in 32 chalcogenide glasses and films.", "g_per_cm3": 4.39}, "thermal_conductivity": {"method": "Calculated by the harmonic theory of Allen and Feldman, in r²SCAN+rVV10 without spin, by our plane-wave PAW DFT code. That relaxed the cell's atoms again at its volume, to 0.003 eV/Å, and found its force constants by perturbation theory, at 300 eV and Γ. They were interpolated to 4×4×4 wavevectors. The long-ranged forces of the Born charges are left out in this cell, where the filled and empty levels at that k-point, which may be a defect's, lie within 0.5 eV, and the levels there are smeared by 0.05 eV. A mode's diffusivity sums its couplings to the others by the heat flux, and we gave that sum's delta function a Gaussian's standard deviation of 0.39 meV, which is four spacings of the lower half of the modes. The modes have Bose–Einstein statistics, and the structure is frozen at every temperature. Anharmonicity, the long free paths of sound waves, any electrons' heat and a film's interfaces are left out.", "known_error": "It usually reads low, and it failed its check on changes. For about 35 chalcogenide glasses and films at room temperature, it gave a median of about 0.75 of the measured value, and 0.6 to 1.15 for eight in ten. Most bulk selenides read about 0.7, as did Ge₂Sb₂Te₅, the best-measured film, while one laboratory's films and two Te-rich glasses mostly read high. It followed the changes among bulk Ge–Ga–Se glasses, but among like tellurides it did worse than assuming none. Other temperatures are unchecked, and many such glasses soften or crystallise below 600 K.", "cautions": ["Some of these results are doubtful; see the notes after them."], "at_300_k_w_per_m_k": 0.146, "along_x_y_and_z_at_300_k_w_per_m_k": [0.159, 0.151, 0.127], "by_temperature_w_per_m_k": {"100 K": 0.134, "150 K": 0.141, "200 K": 0.143, "250 K": 0.145, "300 K": 0.146, "400 K": 0.146, "500 K": 0.147, "600 K": 0.147}, "notes_on_the_results": {"cautions": ["In this cell, some interpolated modes away from Γ are imaginary, and are left out."]}}, "run_times": ["r²SCAN+rVV10 relaxation, perturbation theory and Allen–Feldman sums in our DFT code (96 atoms): 812 s on 16 vCPUs (AMD EPYC)."]}